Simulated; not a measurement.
{"material": "amorphous Ti₈₆Te₁₄ oxide", "family": "optical oxide films and glasses", "design": {"base": "Ti", "second": "Te", "second_percent": 14, "third": null, "third_percent": 0, "fourth": null, "fourth_percent": 0}, "nominal_atomic_percent": {"O": 66.67, "Te": 4.67, "Ti": 28.67}, "method": "The learned potential PET-MAD-S 1.6 cooled 6 melts of about 100 atoms (starting temperature 2800 to 3200 K) at 61 to 70 K/ps, with its pressure corrected to DFT's, to 45% of their starting temperature, and then to 300 K in a few ps. r²SCAN+rVV10 then relaxed each glass's atoms and volume at 0 K. Springs kept the hot anions from pairing. So fast a quench leaves more disorder than a real glass has, and the composition may really crystallise or unmix. VASP then calculated the cells in r²SCAN+rVV10 at one k-point, without spin. A cell counts as relaxed if no force is over 0.15 eV/Å. A learned potential proposes how the ions follow a strain or a field, and directions in which it slides are pinned. That can leave one cell's modulus a fifth too high. The moduli are Voigt's averages, an upper bound. Neighbours are counted within 1.32 times the cation's usual distance to its three nearest anions, and their means are over the cations. The mean bond length averages each kind of bond's median. The formation energy is from the elements' crystals and molecules, whose runs had their own cutoff and k-meshes, with no correction. The electrons' responses are plain r²SCAN's. The spectrum is of independent electrons on a finer mesh, with the empty bands raised by HSE06's shift. Tauc's line is fitted where α is 30,000 to 200,000 per cm, and no gap is given where it ends well below the cells' lowest transitions. The index is at 633 nm, from ε∞ in a finite field, with that spectrum's dispersion.", "check_against_measurements": {"summary": "Against measurements on dense films and bulk glasses of oxides and oxynitrides, this method's mean error, and its root-mean-square error in a change, were: density 1% low and 5% (45 cases); Young's modulus 18% low and 21% (29 cases); index 1% high and 3% (34 cases); dielectric constant κ 3% low and 37% (76 cases); Tauc gap 13% low and 23% (31 cases, and 1 with no value). Over amorphous materials of all sorts, they were 1% high and 2% for 50 bond lengths, and 1% high and 13% for 53 coordination numbers. No formation energy or thermal conductivity was compared.", "properties": {"density": {"bar": "met", "least_change_taken_as_resolved": "12%"}, "Young's modulus": {"bar": "missed, with an error in a change of 21% (23% among films), against a bar of 11% and 64% for predicting no change", "least_change_taken_as_resolved": "26%"}, "refractive index": {"bar": "missed, with an error in a change of 4.1% among films, against a bar of 3.5% and 19% for predicting no change", "least_change_taken_as_resolved": "7%"}, "dielectric constant κ": {"bar": "missed, with an error in a change of 37% (45% among films), against a bar of 15% and 90% for predicting no change", "least_change_taken_as_resolved": "57%"}, "Tauc gap": {"bar": "missed, with an error in a change of 23%, against a bar of 9% and 39% for predicting no change", "least_change_taken_as_resolved": "26%"}, "mean bond length": {"bar": "missed, with an error in a change of 2.7% among films, against a bar of 2% and 22% for predicting no change", "least_change_taken_as_resolved": "4%"}, "mean coordination number": {"bar": "missed, with an error in a change of 13% (15% among films), against a bar of 10% and 69% for predicting no change", "least_change_taken_as_resolved": "17%"}}}, "density_g_per_cm3": {"mean": 4.172, "standard_error": 0.026, "cells": 6}, "youngs_modulus_gpa": {"mean": 104.788, "standard_error": 1.679, "cells": 6}, "refractive_index": {"mean": 2.381, "standard_error": 0.01, "cells": 4}, "static_dielectric_constant": {"mean": 27.747, "standard_error": 0.975, "cells": 4}, "tauc_gap_ev": {"mean": 3.701, "standard_error": 0.059, "cells": 4}, "mean_coordination": {"mean": 5.38, "standard_error": 0.051, "cells": 6}, "mean_bond_length_angstrom": {"mean": 1.938, "standard_error": 0.003, "cells": 6}, "formation_energy_ev_per_atom": {"mean": -2.981, "standard_error": 0.013, "cells": 6}, "reuss_lower_bound_on_youngs_modulus_gpa": 97.266, "neighbours": {"O": {"Te": {"number": 0.26, "median_distance_angstrom": 1.924}, "Ti": {"number": 2.43, "median_distance_angstrom": 1.94}}, "Te": {"O": {"number": 3.714, "median_distance_angstrom": 1.924}}, "Ti": {"O": {"number": 5.651, "median_distance_angstrom": 1.94}}}, "spectrum": {"note": "Near and below the gap it includes the defect states that so fast a quench leaves.", "photon_energy_ev": [2.7, 3.2, 3.7, 4.2, 4.7, 5.2, 5.7, 6.2, 6.7], "epsilon_2": [0.0, 0.0, 0.038, 0.746, 3.05, 5.763, 7.11, 6.984, 6.375]}, "notes_on_the_results": {"remarks": ["HSE06's highest filled and lowest empty levels at Γ, which may be a defect's, lie 3.69, 3.63, 3.86, 3.63 eV apart in the cells. It puts the six levels on each side of the gap 1.12 eV further apart, on average, than r²SCAN does.", "Tauc's line is fitted to the cells' mean r²SCAN spectrum of independent electrons, raised by that much, where α is 30,000 to 200,000 cm⁻¹. α first reaches 10,000 cm⁻¹ at 3.85 eV and 100,000 cm⁻¹ at 4.40 eV.", "The cells' own indices are 2.408, 2.383, 2.361, 2.371, and those cells' mean density is 4.184 g/cm³."]}, "run_times": ["melt and quench on the learned potential PET-MAD-S 1.6 (with VASP's single points, to correct its pressure), 6 runs (99 to 102 atoms): 6,008 to 8,518 s each on 4 vCPUs (AMD EPYC, Intel Xeon).", "r²SCAN+rVV10 relaxation in VASP, 6 runs (99 to 102 atoms): 580 to 1,631 s each on 16 vCPUs (AMD EPYC, Intel Xeon).", "r²SCAN response to a field in VASP, 4 runs (99 to 102 atoms): 1,293 to 2,056 s each on 16 vCPUs (AMD EPYC, Intel Xeon).", "r²SCAN+rVV10 force constants in VASP, 4 runs (99 to 102 atoms): 550 to 720 s each on 16 vCPUs (AMD EPYC).", "r²SCAN+rVV10 elastic constants in VASP, 6 runs (99 to 102 atoms): 1,005 to 2,178 s each on 16 vCPUs (AMD EPYC, Intel Xeon).", "HSE06 levels in VASP, 4 runs (99 to 102 atoms): 255 to 362 s each on 16 vCPUs (AMD EPYC).", "r²SCAN optical spectrum in VASP, 4 runs (99 to 102 atoms): 636 to 1,373 s each on 16 vCPUs (AMD EPYC)."]}